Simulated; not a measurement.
{"formula": "SnV2O7", "space_group": "Pa-3", "property": "vacancy", "of": {"defect": "O vacancy", "site": ["O", "24d", 0.0616, 0.7011, 0.4033], "charge": 0}, "method": {"name": "r²SCAN supercell, relaxed in a fixed cell", "program": "dft", "known_error": "In 25 pure metals the vacancy's energy was 0.3 eV from the measured one on average and up to 1.1 eV off, and O's in twelve oxides 0.8 eV and up to 1.9; no alloy or metallic compound was checked, and of magnetic compounds only two oxides, whose O vacancies were 0.3 and 0.9 eV too high."}, "notes": ["It is in a supercell of 80 atoms that repeats every 12.4 Å.", "In the compound the chemical potential of O is at most its element's, and wherever it is lower, the vacancy costs less by as much.", "Only the neutral defect was calculated, though in a crystal with a gap a charged one may cost less.", "An element's sites are numbered in the order in which the structure lists them.", "The values leave out spin–orbit coupling.", "The remaining notes are on the crystal's structure and ground state.", "In our tests on thirteen oxides of pentavalent V, the gap in r²SCAN was from 13% narrower than the measured one to 30% wider, and more often wider."], "values": {"formation_energy_with_its_atom_put_in_its_element_eV": 4.22, "the_same_with_no_atom_moved_eV": 4.94, "element_as": "O₂ molecules", "change_of_net_moment_muB": 0.0}, "structure": {"cell": {"a": 8.77}, "sites": [["Sn", "4a", 0, 0, 0], ["V", "8c", 0.3839, 0.3839, 0.3839], ["O", "4b", 0.5, 0.5, 0.5], ["O", "24d", 0.0616, 0.7011, 0.4033]], "relaxed_in": "r²SCAN", "starting_structure": "a calculated one from the Materials Project"}, "ground_state": {"method": "r²SCAN", "program": "dft", "energy_above_hull_meV_per_atom": 0, "magnetic_order": "none"}, "notes_on_the_results": {"notes": ["Of the sites that DFT relaxed, the cheapest is O2.", "Relaxing moves the nearest atom, V, by 0.22 Å inwards. The distances that shorten by 0.4 Å or more, to under 3.6 Å, are 1 Sn–V from 3.66 to 3.05 Å and 2 O–O from 3.99 to 3.55 Å.", "The crystal's gap in r²SCAN is 3.17 eV, and the vacancy leaves 2.0 electrons in it, about 0.9 eV above the valence band. Its empty levels lie down to about 0.2 eV under the conduction band.", "The vacancy is set against the supercell relaxed without it, which lies 0.04 eV under the undistorted crystal. A learned potential (PET-OMat) gave DFT its first guess, and found no other low minimum by pushing the atoms around this vacancy. From the undistorted crystal, DFT reached the same energy. A further site was relaxed only with that potential, which puts O1 higher, though it can misrank them."]}, "run_times": {"this_property": ["The learned potential PET-OMat, relaxations of a supercell with a vacancy (79 atoms, 2 defect positions): 5.3 min on 16 vCPUs (AMD EPYC).", "r²SCAN relaxation in a fixed cell, 3 runs (2×2×2 k-mesh): from 41 s (80 atoms, 6 steps) to 93 s (79 atoms, 14 steps) on 16 vCPUs (AMD EPYC), summing to 3.3 min.", "r²SCAN single point, 7 runs: from 26 s (79 atoms, 2×2×2 k-mesh) to 57 s (79 atoms, 2×2×2 k-mesh, spin-polarised) on 16 vCPUs, summing to 5.2 min.", "r²SCAN single point, 2 runs (40 atoms): 14 s (32 k-points) and 15 s (16 k-points) on 4 vCPUs.", "Together these used 3.7 vCPU-hours.", "Its runs, timed or not, include those on the perfect crystal, but not any shared ones behind its element's energy."]}}